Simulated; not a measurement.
{"formula": "C2H2F3NO", "space_group": "P2_12_12_1", "property": "relaxed structure and formation energy", "method": {"name": "r²SCAN+rVV10", "program": "dft", "known_error": "On molecular and organic crystals with hydrogen in our tests, none with a Hubbard U, it put 14 formation energies 0.1 eV per atom below their measured enthalpies, and made volumes 5% too small, on average. Its competing phases and elements may have used any of our builds. Put on one zero, their energies agreed within 0.13 meV per atom in nine of ten, but about one magnetic run in fifty ended in another state."}, "notes": ["A learned potential took the relaxation's first steps, and DFT finished it. No distortion of lower symmetry was looked for, except any that an order of spins or orbitals brings, so the crystal may be unstable against one.", "The hull is built from a list of measured and predicted phases of these elements, in the same method. Most of those were relaxed by a learned potential and then loosely by DFT, which in a few left the potential's cell as it was.", "The formation energy leaves out zero-point energy, which matters with so much hydrogen, and in our tests those of compounds rich in N–H bonds lay 0.06 to 0.19 eV per atom below their measured enthalpies.", "The cohesive energy is relative to free atoms, and not to free molecules.", "An organic compound can lie far above the hull and still keep, since its bonds change only over high barriers.", "The groups are judged by their atoms' distances, and leave out bonds to metals.", "A label such as C1 counts that element's sites, in the structure's order.", "The formation energy is relative to graphite, H₂ molecules, O₂ molecules, N₂ molecules and F₂ molecules.", "Our list of phases has no other structure of this formula, so none was compared.", "In a crystal of molecules, the gap in r²SCAN+rVV10 was typically 35 to 45% narrower than by G₀W₀ in our tests."], "values": {"formation_energy_eV_per_atom": -1.133, "energy_above_hull_meV_per_atom": 146, "cohesive_energy_eV_per_atom": 4.51, "band_gap_eV": 5.34, "gap_is_direct": false, "least_direct_gap_eV": 5.36, "density_g_per_cm3": 2.06, "volume_Å3_per_atom": 10.12, "magnetic_order": "none", "covalent_groups_of_non_metals_per_formula_unit": {"C2H2F3NO": 1}, "dimensions_of_bonding": 0, "is_polar": false, "nearest_neighbours_Å": {"H–N": 1.03, "C–H": 1.1, "C–O": 1.22, "C–F": 1.34}, "neighbours": {"C1": "1 H at 1.10 Å, 1 O at 1.22 Å and 1 N at 1.35 Å (O–C–N 125°)", "C2": "3 F at 1.34 Å and 1 N at 1.41 Å", "H1": "1 N at 1.03 Å, facing 1 O at 1.81 Å (N–H···O 150°)", "H2": "1 C at 1.10 Å", "O": "1 C at 1.22 Å", "N": "1 H at 1.03 Å and 2 C at 1.35 and 1.41 Å (C–N–C 123°)", "F1, F2 and F3": "1 C at 1.34 Å"}, "lowest_mixture_of_other_formulas": [{"formula": "NH4(HF)3F", "space_group": "R3c", "share_of_atoms": 0.381, "formation_energy_eV_per_atom": -1.365, "structure_is_from": "the Materials Project"}, {"formula": "CF4", "space_group": "C2/c", "share_of_atoms": 0.258, "formation_energy_eV_per_atom": -2.036, "structure_is_from": "the Materials Project"}, {"formula": "CO2", "space_group": "Pa-3", "share_of_atoms": 0.167, "formation_energy_eV_per_atom": -1.384, "structure_is_from": "the Materials Project"}, {"formula": "C", "share_of_atoms": 0.115}, {"formula": "N2", "space_group": "P4_2/mnm", "share_of_atoms": 0.079, "formation_energy_eV_per_atom": -0.047, "structure_is_from": "the Materials Project"}], "energy_above_that_mixture_meV_per_atom": 146}, "measured": ["Measured at 143 K: a = 4.547 Å, b = 5.947 Å and c = 14.731 Å (Perpétuo et al., Acta Crystallographica B, 1999; COD 2002966). The relaxed volume is 8.5% smaller. In the measured cell, the relaxed fractional coordinates put every atom within 0.22 Å of its measured place.", "Measured: volume 11.06 Å³/atom (143 K, diffraction)."], "structure": {"cell": {"a": 4.46, "b": 5.735, "c": 14.247}, "sites": [["C", "4a", 0.1782, 0.0293, 0.0704], ["C", "4a", 0.2169, 0.6726, 0.1603], ["H", "4a", 0.074, 0.621, 0.8902], ["H", "4a", 0.1856, 0.8335, 0.5378], ["O", "4a", 0.0959, 0.5301, 0.4329], ["N", "4a", 0.1547, 0.1372, 0.6127], ["F", "4a", 0.0285, 0.55, 0.1057], ["F", "4a", 0.0581, 0.7387, 0.2359], ["F", "4a", 0.0652, 0.4707, 0.689]], "relaxed_in": "r²SCAN+rVV10", "before_relaxation": {"source": "a measured one from the Crystallography Open Database", "space_group": "P2_12_12_1", "cell": {"a": 4.547, "b": 5.947, "c": 14.731}, "sites": [["C", "4a", 0.174, 0.0368, 0.0691], ["C", "4a", 0.218, 0.6974, 0.1592], ["H", "4a", 0.05, 0.62, 0.89], ["H", "4a", 0.2, 0.84, 0.54], ["O", "4a", 0.0942, 0.5366, 0.4321], ["N", "4a", 0.1592, 0.1214, 0.6117], ["F", "4a", 0.0394, 0.5725, 0.1084], ["F", "4a", 0.0565, 0.7611, 0.2301], ["F", "4a", 0.0689, 0.4343, 0.6891]]}}, "notes_on_the_results": {"notes": ["Its volume ends 9% smaller than in the measured structure from which it began. The calculation leaves out thermal and zero-point expansion.", "The strongest bonds, judged by their lengths, form separate C₂H₂ONF₃ groups, and the shortest contact between those is H–O at 1.81 Å. Between atoms other than H it is O–N at 2.75 Å.", "The relaxed crystal is itself among the listed phases, and the Materials Project or the COD lists a sample in its space group.", "No moments survive from a start with parallel spins.", "The band gap is indirect, from a point near k = (0.19, 0, 0) to a point near k = (0, 0.33, 0). The least direct gap lies at a point near k = (0.14, 0.27, 0). Here k is in the reciprocal axes of the conventional cell."]}, "run_times": {"relaxation_and_ground_state": ["The learned potential PET-MAD, first guess at the structure, which DFT may not use (36 atoms): 24 s on 4 vCPUs (AMD EPYC).", "r²SCAN+rVV10 single point (36 atoms, 24 k-points, spin-polarised): 8 s on 16 vCPUs (AMD EPYC).", "r²SCAN+rVV10 relaxation, 2 runs (36 atoms): 14 s (100 k-points, 2 steps) and 19 s (24 k-points, 11 steps) on 16 vCPUs.", "r²SCAN+rVV10 single point with band energies, 2 runs (36 atoms, 24 k-points): 12 s (bands at 24 k-points) and 16 s (bands at 58 k-points) on 16 vCPUs (AMD EPYC).", "Together these used 20 vCPU-minutes."]}}